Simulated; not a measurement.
{"property": "capture of carriers at a defect's level", "host": "α-quartz SiO₂", "formula": "SiO2", "space_group": "P3_221", "defect": "an interstitial H next to an interstitial H", "symbol": "H_i–H_i", "level": "(-1/-2)", "series": ["Capture at the levels of H_i–H_i in α-quartz SiO₂", "Capture at the (-1/-2) level of H_i in α-quartz SiO₂, alone and with a neighbouring defect"], "method": "Every value is calculated by DFT, and not measured, in our plane-wave PAW DFT code. Each is under its method's name: the screened hybrid HSE06; DD-r²SCAN, which is r²SCAN with a share of 1/ε∞ = 0.417 of unscreened exact exchange; the middle-range hybrid HISS; or plain r²SCAN, whose gap is too narrow. The cell has 144 sites, on r²SCAN's lattice, with one mean-value k-point and smooth cutoffs centred on 510 eV (HSE06 and HISS) and 540 eV (DD-r²SCAN and r²SCAN). Each charge's start came from a search of many sites, shapes and spins in r²SCAN and HSE06, on an earlier build. HSE06 relaxed those starts. To find two states that a downhill path joins, one charge's structure is then given the other charge and relaxed. Each method relaxed both states at those spins, and followed each along the line through the minima, with closed shells kept unpolarised. Lower electronic states were searched for at both minima's structures, and not at the other points. The points take a looser SCF tolerance than the default, which moved a test's energy by under 0.2 meV. Where the carrier leaves its orbital on the defect, the difference of the two curves is extended as a straight line. Levels have Kumagai and Oba's correction (Phys. Rev. B 89, 195205), and count from that method's own band edges. The ions beyond the cell are added, as a second vibration that a point charge displaces, to the relaxation energies, Huang–Rhys factors, light, barriers and cross-sections. Cross-sections follow Alkauskas, Yan and Van de Walle (Phys. Rev. B 90, 075202), on each method's anharmonic curves. All take HSE06's electron–phonon coupling with the bands within 26 meV of the edge, uncorrected for the cell's charge, and a point charge's Sommerfeld factor at HSE06's harmonic mean mass. That analysis is by our own code. There is no spin–orbit coupling, dispersion term, vibrational entropy or narrowing of the gap by vibrations.", "lab_check": {"result": "This kind missed most of the marks that were set before it was compared with measurements. Only its levels passed. The figures are HSE06's, mostly for Si, Ge and GaN, and no gate oxide or silicon nitride was checked.", "levels": "Passed in HSE06 and DD-r²SCAN, and missed in the other two. 55 of 57 were found, and missed by 0.13 eV on average (10% of the gap), and by up to 0.67. DD-r²SCAN's missed by 0.13, HISS's by 0.18 and r²SCAN's by 0.28. Differences within a host missed by 0.14 eV, which is 90% of their mean size, though those over 0.2 eV had the right sign in 93% of pairs. The only three in oxides (Ga₂O₃ and ZnO) were all about 0.4 eV too shallow (34 to 71% of their depth). HSE06's gaps of GaN and AlN are 8% too narrow, and the other hybrids' 5 to 16% too wide. Oxides' gaps may be further off.", "relaxation_energies": "Missed. 20 were too large by 0.17 eV on average (53% of the measured mean), as an offset and not a factor, and the other hybrids' were larger still. In GaN about 0.07 eV of that comes from how the measured ones are defined. Changes within a host were good to 28%, and those over 0.1 eV had the right sign in 96% of pairs. Ten phonon energies were 37% too low, largely as they leave out the ions beyond the cell.", "light": "Missed. All 16 energies were too low, by 0.45 eV on average (17%; DD-r²SCAN's missed by 12% and HISS's by 11%) and by up to 1.3 in ZnO, though changes over 0.2 eV within a host all had the right sign. Ten widths in GaN were within 11% on average, but their order was unreliable.", "cross_sections": "Missed badly. 30 of 44 got a value. The 16 that release under three times their relaxation energy were off by a median factor of 10, and by up to 10⁵. The other 14 were off by a median factor of about 6,000, and by up to 10¹⁰ or more, nearly all too low, as were all 7 at attractive centres.", "barriers": "Missed. The cross-sections' own had a value for only 11, which missed by 0.02 eV on average, or as much as their size. Of the 16 classical barriers on the curves, 8 were under 0.1 eV, and the rest were 0.12 to 2.3 eV. So a high barrier or a small cross-section here doesn't show that the real capture is slow."}, "known_error": "A random sample, of 69 levels of 25 defects, was repeated in HSE06 in a cell about twice as large, at one k-point. In gaps over 2 eV the levels moved by 0.3% of the gap on average, the relaxation energies by 1.5% of their mean and the barriers by 5% of theirs. In narrower gaps those were 1.3%, 7% and 27%, the last mostly in a few cases. Cross-sections typically moved under twofold, but at worst by over 10⁵ (in Ge). By the later, fuller set of those repeats, about one in nine distances between the minima, and one in seven Huang–Rhys factors, moved by 10% or more. Searching 26 crossings in all coordinates changed their barriers by about 20% of their mean, and lowered 5 by over 0.1 eV. In a small cell, VASP's HSE06 repeated 172 sums of the two relaxation energies to 0.3% of their mean in the wider gaps, and to 0.5% in the narrower. In one more it ended in another electronic state, and was 55% higher. A barrier that rests on an extended curve is rough. Searching 61 defects again, with three times the random moves, found a lower state at 7 of their 183 stable charges (4%).", "definitions": "Q is the mass-weighted distance along the straight line from the higher charge's minimum (x = 0) to the lower's (x = 1). A charge's relaxation energy is its energy at the other's structure above its own minimum. Its phonon energy is from the cell's curvature along Q about that minimum, and its Huang–Rhys factor counts the phonons in its relaxation. A barrier on the curves is the least classical energy at which the two states meet, with the carrier at its band's edge. Tunnelling or a crossing off the line can make a real activation energy far lower, and a repulsive centre's field adds to it. Marcus's is (released − λ)²/4λ, for the mean relaxation energy λ, where the two are within twofold. A capture is inverted if it releases more than the final charge's relaxation energy. Light's energies are vertical ones, between the level and that band's edge. They're given where they lie in the gap and both charges keep the carrier on the defect, and don't show that it glows. A width is at half height, for a Gaussian. It takes one vibration along the line for all those in the cell, and so is narrower than they would give wherever soft and stiff ones both take part. A cross-section is for direct capture by many phonons alone, into one final structure, and is the coefficient over √(3kT/m), with the density-of-states mass. It leaves out capture through excited or hydrogen-like states, other vibrations, Auger capture and light, so a real one can be far larger. The carrier is taken to be in its band, though many oxides trap holes by themselves. A host's atom between the sites, with an empty site beside it, has sometimes just swung aside by about 1 Å, with its bonds whole. A small v is a vacancy.", "notes_with_values_in_HSE06_unless_they_name_another_method": ["Some of these results are doubtful; see the notes after them."], "band_gap_eV": {"HSE06": 7.82, "DD-r²SCAN": 10.58, "HISS": 8.97, "r²SCAN": 6.61}, "level_above_valence_band_eV": {"HSE06": 5.75, "DD-r²SCAN": 7.67, "HISS": 6.55, "r²SCAN": 4.9}, "distance_between_the_minima_u½Å": {"HSE06": 4.85, "DD-r²SCAN": 4.93, "HISS": 4.97, "r²SCAN": 4.78}, "longest_move_of_an_atom_Å": {"HSE06": 0.83, "DD-r²SCAN": 0.89, "HISS": 0.86, "r²SCAN": 0.81}, "part_of_each_relaxation_energy_from_ions_beyond_the_cell_eV": 0.33, "states": [{"charge": -1, "net_spin_μB": 1, "structure_in_HSE06": "One H lies between the sites, with 1 H at 1.39 Å and 1 Si at 1.63 Å. One H lies between the sites, with 1 H at 1.39 Å and 1 Si at 1.63 Å. Those two atoms are 1.39 Å apart.", "relaxation_energy_eV": {"HSE06": 2.38, "DD-r²SCAN": 2.79, "HISS": 2.71, "r²SCAN": 2.2}, "phonon_energy_meV": {"HSE06": 32, "DD-r²SCAN": 34, "HISS": 33, "r²SCAN": 31}, "Huang_Rhys_factor": {"HSE06": 67.0, "DD-r²SCAN": 75.0, "HISS": 74.0, "r²SCAN": 62.0}}, {"charge": -2, "net_spin_μB": 0, "structure_in_HSE06": "One H lies between the sites, with 1 Si at 1.51 Å. One H lies between the sites, with 2 Si at 1.65 to 1.83 Å. Those two atoms are 2.17 Å apart.", "relaxation_energy_eV": {"HSE06": 2.62, "DD-r²SCAN": 2.67, "HISS": 2.77, "r²SCAN": 2.39}, "phonon_energy_meV": {"HSE06": 49, "DD-r²SCAN": 52, "HISS": 51, "r²SCAN": 47}, "Huang_Rhys_factor": {"HSE06": 50.0, "DD-r²SCAN": 47.0, "HISS": 51.0, "r²SCAN": 46.0}}], "electron_capture": {"reaction": "H_i–H_i(-1) + e⁻ → H_i–H_i(-2)", "centre": "repulsive", "energy_released_eV": {"HSE06": 2.07, "DD-r²SCAN": 2.91, "HISS": 2.42, "r²SCAN": 1.7}, "barrier_on_the_curves_eV": {"HSE06": 0.05, "DD-r²SCAN": 0.01, "HISS": 0.02, "r²SCAN": 0.08}, "Marcus's_barrier_eV": {"HSE06": 0.02, "DD-r²SCAN": 0.0, "HISS": 0.01, "r²SCAN": 0.04}, "emitted_light_eV": {"DD-r²SCAN": 0.24}, "absorbed_light_that_frees_the_carrier_eV": {"HSE06": 4.46, "DD-r²SCAN": 5.7, "HISS": 5.14, "r²SCAN": 3.9}, "doubts_on_the_cross_section": "With the coupling at H_i–H_i(-1) instead, HSE06 gives 2.3e-22 cm². A point charge overstates the repulsion of so heavy or weakly screened a carrier.", "direct_multiphonon_cross_section_at_300_K_cm²": {"HSE06": 9.3e-21, "DD-r²SCAN": 3.3e-20, "HISS": 2.5e-20, "r²SCAN": 3e-21}, "its_range_among_the_hybrids_in_decades": 0.6, "in_HSE06": {"coupling_eV_per_u½Å": 0.0063, "coupling_taken_at": "H_i–H_i(-2)", "Sommerfeld_factor_at_300_K": 3.5e-05, "coefficient_at_300_K_cm³_per_s": 1.6e-13, "cross_section_cm²": {"150 K": 3.1e-22, "450 K": 4.6e-20}, "its_activation_energy_near_300_K_eV": 0.11}}, "hole_capture": {"reaction": "H_i–H_i(-2) + h⁺ → H_i–H_i(-1)", "centre": "attractive", "energy_released_eV": {"HSE06": 5.75, "DD-r²SCAN": 7.67, "HISS": 6.55, "r²SCAN": 4.9}, "barrier_rests_on_an_extended_curve_in": "DD-r²SCAN", "barrier_on_the_curves_eV": {"HSE06": "not found, as too few points count", "DD-r²SCAN": "over 2.5", "HISS": "not found, as too few points count", "r²SCAN": "not found, as too few points count"}, "Marcus's_barrier_eV": {"HSE06": 1.05, "DD-r²SCAN": 2.24, "HISS": 1.32, "r²SCAN": 0.74}, "emitted_light_eV": {"HSE06": 3.36, "DD-r²SCAN": 4.88, "HISS": 3.84, "r²SCAN": 2.7}, "its_width_at_0_K_eV": {"HSE06": 0.61, "DD-r²SCAN": 0.65, "HISS": 0.63, "r²SCAN": 0.58}, "absorbed_light_that_frees_the_carrier_eV": {"DD-r²SCAN": 10.34}, "doubts_on_the_cross_section": "An attractive centre often captures much faster through its hydrogen-like states.", "direct_multiphonon_cross_section_at_300_K_cm²": {"DD-r²SCAN": "under 1e-24"}, "in_HSE06": {"coupling_eV_per_u½Å": 0.016, "coupling_taken_at": "H_i–H_i(-1)", "Sommerfeld_factor_at_300_K": 130.0}}, "agreement_between_methods": {"the_level_lies": {"in the gap's upper half": "HSE06, DD-r²SCAN, HISS and r²SCAN"}, "the_electron's_capture_is": {"not inverted": "HSE06, HISS and r²SCAN", "inverted": "DD-r²SCAN"}, "the_hole's_capture_is": {"inverted": "HSE06, DD-r²SCAN, HISS and r²SCAN"}, "range_of_λ_among_the_hybrids_as_percent_of_its_mean": 9}, "atoms_in_HSE06": {"orbital_that_takes_the_carrier": "By Löwdin's projections at x = 0.43 and one k-point, which can make like atoms differ, it has 36% on H2 (mostly s), 29% on H1 (mostly s), 12% on Si1 (mostly p) and 5% on O1 (mostly p), and 0% on the half of the atoms that is furthest from the defect.", "bonds_and_near_distances_that_change_most_Å_from_-1_to_-2": ["Si2–H2 2.718 → 1.645", "H1–H2 1.39 → 2.17", "Si2–Si1 3.002 → 2.621", "Si1–H2 1.634 → 1.832", "Si1–H1 1.630 → 1.506", "Si2–O5 1.629 → 1.733", "Si1–O4 1.685 → 1.768"], "columns": "atom | place at x = 0, in Å from the defect's middle | move to x = 1, in Å | moments at x = 0 and 1, in μB | Bader charges likewise", "nearest_atoms": ["H1 | -0.53 0.31 -0.34 | -0.14 0.41 -0.45 | 0.26 0.00 | -0.36 -0.72", "H2 | 0.53 -0.31 0.34 | 0.51 -0.22 -0.62 | 0.27 0.00 | -0.36 -0.73", "Si1 | 0.73 1.28 0.01 | -0.11 -0.02 -0.26 | 0.21 0.00 | 3.26 3.22", "O1 | 1.32 0.72 -1.52 | 0.08 0.30 -0.27 | 0.03 0.00 | -1.66 -1.67", "O2 | -0.05 1.49 1.53 | 0.02 -0.39 -0.16 | 0.03 0.00 | -1.66 -1.67", "O3 | 0.26 2.78 -0.59 | -0.04 0.14 0.07 | 0.02 0.00 | -1.67 -1.66", "O4 | 2.26 1.62 0.62 | -0.08 -0.02 -0.11 | 0.02 0.00 | -1.67 -1.66", "Si2 | 2.01 -0.64 -1.92 | -0.12 0.10 0.23 | 0.02 0.00 | 3.33 3.28", "O5 | 3.01 -0.25 -3.14 | -0.07 -0.07 0.10 | 0.00 0.00 | -1.67 -1.66"]}, "curves_in_HSE06": {"columns": "x | Q in u½Å | the cell's energy in eV above its own minimum, of H_i–H_i(-1) | of H_i–H_i(-2). Brackets mark a point that the curve leaves out, as one charge's electrons are changing their state there or before it, and a dash one that wasn't obtained.", "points": ["-0.88 | -4.28 | 2.588 | (6.308)", "-0.66 | -3.18 | 1.406 | (5.096)", "-0.44 | -2.14 | 0.615 | (4.079)", "-0.23 | -1.11 | 0.159 | 3.172", "0.00 | 0.00 | 0.000 | 2.290", "0.14 | 0.69 | 0.056 | 1.807", "0.29 | 1.39 | 0.214 | 1.379", "0.43 | 2.08 | 0.457 | 0.995", "0.57 | 2.77 | 0.769 | 0.647", "0.71 | 3.47 | 1.138 | 0.340", "0.86 | 4.16 | 1.562 | 0.102", "1.00 | 4.85 | 2.052 | 0.000", "1.18 | 5.70 | 2.809 | 0.247", "1.26 | 6.13 | (3.359) | 0.641", "1.37 | 6.63 | – | 1.455", "1.46 | 7.08 | – | 2.664"]}, "host_crystal": {"primitive_cell_Å": ["4.9192 0.0000 0.0000", "-2.4596 4.2602 0.0000", "0.0000 0.0000 5.4160"], "supercell_matrix": [[-2, 1, 0], [-2, -3, 0], [2, 1, 2]], "nearest_image_Å": 13, "means_over_directions_in_r²SCAN": {"optical_permittivity": 2.4, "static_permittivity": 4.5, "mean_longitudinal_optical_phonon_meV": 124}, "masses_of_one_band_and_valley_in_HSE06": {"electron": {"density_of_states": 0.49, "harmonic_mean": 0.49}, "hole": {"density_of_states": 4.2, "harmonic_mean": 3.0}}}, "notes_on_the_results": {"notes_with_values_in_HSE06_unless_they_name_another_method": ["H_i–H_i(-1) is never the lowest charge (a negative U), by at least 1.54 eV: 0 and -2 are equal at 7.29 eV from the valence band's edge.", "In the search for starts this pair at -2 lay above its separated parts at every Fermi level, so there it isn't bound, and would last only while they can't move.", "In HSE06, DD-r²SCAN, HISS and r²SCAN an atom moves by over 0.6 Å, so one straight vibration describes the change only roughly.", "A level that involves a strongly relaxed state can depend on the cell. "]}, "run_times": ["HSE06 relaxation and search for lower electronic states in our DFT code, 3 runs (146 atoms): 131 to 413 s each on 32 vCPUs (AMD EPYC, Intel Xeon).", "HSE06 in our DFT code: both charges' relaxations, the points of both curves, and the searches for lower electronic states (146 atoms): 6,428 s on 32 vCPUs (Intel Xeon).", "HSE06 relaxation of the perfect supercell, and band edges in the primitive cell, in our DFT code (144 atoms): 15 s on one H200.", "HSE06 electron–phonon couplings with the band edges in our DFT code (146 atoms): 1,618 s on 32 vCPUs (AMD EPYC).", "DD-r²SCAN in our DFT code: both charges' relaxations, the points of both curves, and the searches for lower electronic states (146 atoms): 8,882 s on 32 vCPUs (Intel Xeon).", "DD-r²SCAN relaxation of the perfect supercell, and band edges in the primitive cell, in our DFT code (144 atoms): 14 s on one H200.", "HISS in our DFT code: both charges' relaxations, the points of both curves, and the searches for lower electronic states (146 atoms): 6,181 s on 32 vCPUs (Intel Xeon).", "HISS relaxation of the perfect supercell, and band edges in the primitive cell, in our DFT code (144 atoms): 24 s on one H200.", "r²SCAN in our DFT code: both charges' relaxations, the points of both curves, and the searches for lower electronic states (146 atoms): 1,865 s on 32 vCPUs (Intel Xeon).", "r²SCAN relaxation of the perfect supercell, and band edges in the primitive cell, in our DFT code (144 atoms): 10 s on 32 vCPUs (AMD EPYC)."]}